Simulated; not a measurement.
{"fragment": "C2H5", "formula": "C2H5", "covered_by": "Me-amd*, 5 in the cell, or 3.1 a nm²", "abbreviations": {"Me-amd": "N,N'-dimethylacetamidinate, C4H9N2"}, "face": "Ru(0001)", "about": "Part of a network of reactions for the thermal atomic layer deposition of Ru on itself. The slab was cut from the crystal at rev-vdW-DF2's lattice (a = 2.711, c = 4.276 Å), and is 6.4 Å thick, with its lowest 50% of atoms held. In rev-vdW-DF2's tests of this slab with Cl, CO and an adatom, a finer k-mesh than the energies' moved an energy of adsorption by up to 0.01 eV (0.5%), a wider cell (where the site was the same) by 0.01 eV (0.6%), and more held layers by 0.07 eV (3.3%), where the percentages are of those energies' mean size.", "method": "Plane-wave PAW DFT in our DFT code. rev-vdW-DF2 made the structures and vibrations, from starts that learned potentials proposed, and r²SCAN+rVV10, optB88-vdW and RPBE are single points on those structures. optB88-vdW is close kin to rev-vdW-DF2, so their agreement shows little. RPBE has no dispersion, so it binds large fragments too weakly, to the slab and to each other. A star marks what is adsorbed. Energies are electronic, with no zero-point energy unless they say so. PET-MAD ran with D3 dispersion. The slab is Ru100, with its lowest 50 atoms held, in a cell of 1.59 nm² by 25 Å, with a dipole correction. Its k-mesh is 2×2 shifted for structures and 3×3 shifted for energies, which are extrapolated from a Gaussian smearing of 0.2 eV. Each energy had a search for lower electronic states. rev-vdW-DF2's also tested for a magnet, and the other methods have spin only where it found one. In a bond or a structure the slab's atoms are marked (s) and the layer's (l), and z is from the slab's highest atom under the layer alone. Atoms count as bonded within 1.22 times the sum of their covalent radii plus 0.1 Å, and hollows of different stacking aren't told apart. Wavenumbers are with the slab held still, so by the reduced mass the stretch of a bond to one of its atoms is too low, by up to about half where that atom is much the lighter. The layer is held still too, so the stretch of a heavy atom's bond to one of its light atoms can be several times too low. The layer's copies are spectators, and whatever the equation names is added to them. Every structure has that same count, which stay whole on the slab but are arranged anew, and its energy is taken against the layer alone, as its own search arranged it, which needn't be the lowest way. What is added can squeeze the spectators into the rest of a small cell, which can cost more than on a wide face at this coverage. Only a metal atom that is added, bare or in a complex, may bond to spectators, and not if one of its ligands is their like. Any other bond to one counts as another species, and so as another step. Whether such a layer would form, or last at a process's temperature, isn't tested here.", "the_layer_alone_in_rev-vdW-DF2": {"copies_by_their_bonds": {"N to 1 Ru (×2)": 3, "N to 1 Ru; N to 2 Ru": 2}}, "known_errors": ["Against 9 binding energies of H, O and small molecules on Ru, Rh and Ir, derived from measurements, the mean absolute error was 0.33 eV (29% of the mean size) in rev-vdW-DF2, 0.49 (43%) in r²SCAN+rVV10, 0.33 (29%) in optB88-vdW and 0.29 (25%) in RPBE. In rev-vdW-DF2, all of them were too strong. RPBE's error is mostly that of NH₃ and two alkanes, which it binds too weakly or not at all. In rev-vdW-DF2, 7 differences between them of over 0.2 eV (0.61 on average) were 25% off, and 100% had the right sign. So rev-vdW-DF2 missed our pass mark (0.2 eV and 25%, with differences under 50% off and 85% right in sign). Trends between faces are barely tested. No measured case had a halogen, a precursor or a large ligand, or was on Mo or a compound.", "That check is of clean faces. Among spectators only two values were checked, water's binding among O on Ru and CO's barrier to burning among O on Rh (with 0.44 of a layer, against the measured 0.5), and the mean absolute error was 0.18 eV (20% of the mean size) in rev-vdW-DF2, 0.33 (37%) in r²SCAN+rVV10, 0.18 (21%) in optB88-vdW and 0.27 (30%) in RPBE. These are too few for a pass.", "A lower arrangement may exist. A fragment that is no step's reactant has seldom had such a start.", "Of 161 random states and tops on covered faces, a search twice as long from another seed found one lower by over 0.1 eV for 29 (18%), by 1.12 eV at most, and only a higher one for 25. It found one for 1 of the 2 that had none.", "In 14 random cases with no spin in the narrower cells, VASP's r²SCAN+rVV10 gave the saddles' heights over their two ends within 0.008 eV of this program's on average (1.0% of their mean size), and 0.04 eV at worst."], "search": "The learned potential PET-MAD relaxed 73 starts, and then 48 changes to the lowest. Some were set aside, as a spectator broke up (6 starts); it broke up (3 starts); it bonded to a spectator (1 start). Another learned potential relaxed the lowest again. DFT relaxed 4 of the proposed structures.", "reaction": "2 CH4(g) → C2H5* + 1.5 H2(g)", "its_energy_eV": {"covered": {"rev-vdW-DF2": 1.45, "r²SCAN+rVV10": 1.46, "optB88-vdW": 1.36, "RPBE": 2.91, "range": "1.55 eV, 86% of their mean size (0.10 eV without RPBE)", "signs": "agree"}, "clean": {"rev-vdW-DF2": 0.74, "r²SCAN+rVV10": 0.72, "optB88-vdW": 0.82, "RPBE": 1.64}}, "rise_from_the_clean_face_eV": {"rev-vdW-DF2": 0.7, "r²SCAN+rVV10": 0.75, "optB88-vdW": 0.53, "RPBE": 1.27, "range": "0.74 eV, 91% of their mean size (0.22 eV without RPBE)", "signs": "agree"}, "in_rev-vdW-DF2": {"bonded": "C to 1 Ru", "bonded_on_the_clean_face": "C to 3 Ru; H to 1 Ru (×2)", "bonds_to_the_slab_Å": {"C1–Ru(s)": [2.16]}, "own_bonds_Å": {"C1–H2": 1.1, "C1–H3": 1.1, "C1–C4": 1.52, "C4–H5": 1.1, "C4–H6": 1.11, "C4–H7": 1.12}, "bader_charge_e": -0.31, "bader_charges_e": {"C1": -0.18, "H2": -0.04, "H3": -0.02, "C4": 0.0, "H5": -0.0, "H6": -0.05, "H7": -0.03}, "work_function_eV": {"the_layer_alone": 2.63, "with_it": 2.71}, "wavenumbers_cm-1": "100 170 212 264 334 424 549 854 905 977 1079 1182 1326 1392 1396 1431 2737 2817 2919 2980 3014", "to_the_nearest_spectators_Å": ["H3–H(l) 2.02", "H7–H(l) 2.07", "H5–H(l) 2.30"], "structure_Å": "C1 0.00 0.00 2.09; H2 -0.19 -1.07 2.29; H3 -0.84 0.55 2.54; C4 1.33 0.43 2.69; H5 1.48 1.51 2.65; H6 1.47 0.12 3.76; H7 2.20 -0.02 2.14; Ru(s) -0.18 0.40 -0.02; H(l) -0.38 2.19 3.61; H(l) 2.78 -1.71 3.19; H(l) 2.51 3.45 3.32"}, "notes": ["Some of the clean face's values are from a cell of another width."], "run_times": ["a search for a fragment's layers with the learned potential PET-MAD (220 atoms): 5,787 s on 16 vCPUs (AMD EPYC).", "anneals by molecular dynamics, and relaxations with a learned potential, and not DFT (175 atoms): 136 s on one shared H100.", "relaxations with a learned potential, and not DFT, 2 runs (175 to 182 atoms): 2 to 3 s each on one shared H100.", "rev-vdW-DF2 relaxation of a slab in our DFT code, 8 runs (175 to 182 atoms): 212 to 818 s each on 16 vCPUs (AMD EPYC).", "rev-vdW-DF2 single point on a slab in our DFT code, with a search for lower electronic states, 4 runs (175 to 182 atoms): 58 to 1,376 s each on 16 vCPUs (AMD EPYC, Intel Xeon).", "a search for a fragment's poses with the learned potential PET-MAD (107 atoms): 191 s on 16 vCPUs (AMD EPYC).", "a search for a fragment's poses among spectators with the learned potential PET-MAD (182 atoms): 1,701 s on 16 vCPUs (Intel Xeon).", "r²SCAN+rVV10 single point on a slab in our DFT code, with a search for lower electronic states, 2 runs (175 to 182 atoms): 311 to 728 s each on 16 vCPUs (AMD EPYC, Intel Xeon).", "optB88-vdW single point on a slab in our DFT code, with a search for lower electronic states, 2 runs (175 to 182 atoms): 117 to 175 s each on 16 vCPUs (AMD EPYC, Intel Xeon).", "RPBE single point on a slab in our DFT code, with a search for lower electronic states, 2 runs (175 to 182 atoms): 86 to 98 s each on 16 vCPUs (AMD EPYC).", "rev-vdW-DF2 force constants of an adsorbate by finite differences in our DFT code, 2 runs (182 atoms): 1,065 to 1,155 s each on 16 vCPUs (AMD EPYC, Intel Xeon)."]}